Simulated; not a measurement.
{"formula": "Ti8MoGa2", "space_group": "Immm", "property": "Bader charges", "method": {"name": "r²SCAN, with Bader's analysis of the density", "program": "our DFT code", "known_error": "In our tests on over 100 crystals, our DFT code's and VASP's mean charges of an element differed by 0.01 e in the median, and by about 0.3 e at most, in perchlorates, where our DFT code's match a calculation with all the electrons."}, "notes": ["A Bader charge is not an oxidation state: in a salt it's usually smaller, and in an alloy it also counts how the atoms share the space.", "Our own script averages the atoms' charges, and gives any maximum of the density on a bond between two like atoms of a non-metal or metalloid to those atoms.", "Electrons between the atoms, as in an electride, count as an atom's unless the density has a maximum there.", "The remaining notes are on the crystal's structure and ground state.", "r²SCAN can give a metal moments that are too large, or that the real one lacks, and can choose the wrong order."], "values": {"mean_charges_e": {"Ti": 0.76, "Mo": -2.39, "Ga": -1.83}, "mean_basin_volumes_Å3": {"Ti": 13.6, "Mo": 27.0, "Ga": 24.6}}, "structure": {"cell": {"a": 4.631, "b": 6.076, "c": 13.135}, "sites": [["Ti", "4g", 0, 0.2649, 0], ["Ti", "4i", 0, 0, 0.1733], ["Ti", "8l", 0, 0.2296, 0.3615], ["Mo", "2b", 0, 0.5, 0.5], ["Ga", "4j", 0.5, 0, 0.3131]], "relaxed_in": "r²SCAN", "starting_structure": "a calculated one from the Alexandria database"}, "ground_state": {"method": "r²SCAN", "program": "our DFT code", "energy_above_hull_meV_per_atom": 80, "magnetic_order": "antiferromagnetic"}, "run_times": {"this_property": ["Our DFT code, r²SCAN single point with Bader charges (22 atoms, 240 k-points, spin-polarised): 2.5 min on 16 vCPUs (AMD EPYC)."]}}